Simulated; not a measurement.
{"formula": "Sc4Nb2Sn3C3", "space_group": "C2/c", "property": "electric field gradients and quadrupole couplings", "method": {"name": "r²SCAN", "program": "dft", "known_error": "In our tests on 74 crystals, 83 quadrupole couplings of various elements lay typically 10% from the measured ones, and within 25% four times in five, though small ones can be far off."}, "notes": ["The gradients are for atoms at rest. Vzz is the tensor's principal value of largest size. A coupling is the size of eQVzz/h, for the isotope's tabulated quadrupole moment Q (Stone, IAEA, INDC(NDS)-0833, 2021). A site's number counts its element's sites in the structure's order.", "Spin–orbit coupling is left out, which can move the gradients at and beside Sn. In our tests it moved some heavy elements' by next to nothing, and Bi's in Bi₂Se₃ by over half."], "values": {"sites": {"Sc1": {"Vzz_1e21_V_per_m2": 1.5, "asymmetry": 0.35, "isotope": "45Sc", "quadrupole_coupling_size_MHz": 7.99, "highest_NQR_line_MHz": 1.69}, "Sc2": {"Vzz_1e21_V_per_m2": 1.46, "asymmetry": 0.34, "isotope": "45Sc", "quadrupole_coupling_size_MHz": 7.76, "highest_NQR_line_MHz": 1.64}, "Nb": {"Vzz_1e21_V_per_m2": 5.97, "asymmetry": 0.41, "Vzz_axis": "at 67° to its shortest bond (to C)", "isotope": "93Nb", "quadrupole_coupling_size_MHz": 46.2, "highest_NQR_line_MHz": 7.59}, "Sn1": {"Vzz_1e21_V_per_m2": -31.9, "asymmetry": 0.09}, "Sn2": {"Vzz_1e21_V_per_m2": -32.4, "asymmetry": 0.06}, "C1": {"Vzz_1e21_V_per_m2": -0.8, "asymmetry": 0.59}, "C2": {"Vzz_1e21_V_per_m2": 0.51, "asymmetry": 0.67}}}, "structure": {"cell": {"a": 9.946, "b": 5.759, "c": 14.757, "beta": 103.16}, "sites": [["Sc", "8f", 0.1122, 0.0754, 0.0856], ["Sc", "8f", 0.2174, 0.0877, 0.4143], ["Nb", "8f", 0.0608, 0.4135, 0.9239], ["Sn", "4e", 0, 0.8966, 0.25], ["Sn", "8f", 0.1567, 0.4268, 0.2484], ["C", "4c", 0.25, 0.25, 0], ["C", "8f", 0.0792, 0.262, 0.4999]], "relaxed_in": "r²SCAN", "starting_structure": "a calculated one from the Open Quantum Materials Database"}, "ground_state": {"method": "r²SCAN", "program": "dft", "energy_above_hull_meV_per_atom": 0, "magnetic_order": "none"}, "notes_on_the_results": {"notes": ["By Löwdin's projections, Nb's d orbitals hold 4.12 electrons, and dxy + dx²−y² − (dxz + dyz)/2 − dz² is +0.14, with z along the axis of Vzz. These counts move charge from anions to cations, so they compare only between sites with like neighbours, and to about 0.03 electron. A positive imbalance makes Vzz more positive, but uneven p orbitals, which aren't counted, often outweigh it.", "At Sc1, Sc2, Sn1, Sn2, C1 and C2, a coarser mesh of k-points may change the gradient by up to a quarter, or by 0.04 × 10²¹ V/m² where it is small."]}, "run_times": {"this_property": ["r²SCAN single point with electric field gradients, 2 runs (24 atoms): 17 s (243 k-points) and 25 s (484 k-points) on 16 vCPUs (AMD EPYC).", "r²SCAN single point (24 atoms, 243 k-points): 31 s on 16 vCPUs (AMD EPYC).", "Together these used 19 vCPU-minutes."]}}